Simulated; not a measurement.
{"formula": "Er3Al5O12", "space_group": "Ia-3d", "property": "relaxed structure and ground state", "method": {"name": "r²SCAN0", "program": "our DFT code", "in_general": "The crystal is relaxed with density functional theory in our DFT code, a plane-wave PAW code, using r²SCAN0, a hybrid of r²SCAN with a quarter of exact exchange, with spin. DFT starts from a learned potential's guess (PET-MAD or PET-OMat) where that lies near the starting structure, and from the starting structure too where the guess goes far. A few collinear magnetic orders are tried wherever a moment survives, and the relaxation keeps the starting symmetry unless such an order lowers it. All this is at 0 K, for perfectly ordered crystals, without zero-point energy, spin–orbit coupling, a Hubbard U or long-range dispersion forces. Here r²SCAN relaxes each crystal first and searches its magnetic orders. r²SCAN0 then relaxes it again on a coarser k-mesh, and its energy is corrected to the usual mesh by the change that r²SCAN shows between the two. In HSE06, where we tested it, that leaves an error of about 2 meV per atom in an insulator, and up to 20 in a metal. Where both functionals give a crystal no moments and a gap of over 0.15 eV, and r²SCAN shows that the coarser mesh displaces its structure, that is corrected in the same way.", "caveats": ["Holding 4f in the core can leave false steps in formation energy against La and Lu, which keep it in the valence. We haven't measured them in r²SCAN0. A frozen 4f shell overstates the lanthanides' contraction. In our r²SCAN tests against measured cells, insulators' volumes were typically 2% too large with Pr or Nd and 1 to 2% too small with Dy to Tm, against 0.5% too large with Y, La or Lu.", "Our PAW files hold the 4f electrons of Er in the core, as those of a trivalent ion, so its 4f moments and levels are left out unless a method treats that shell by name."]}, "notes": ["Er is calculated as trivalent, with its 4f electrons held in the core, so their moment and levels are left out. Its PAW file is pslibrary's, regenerated by Quantum ESPRESSO 7.5's atomic code with an added f projector that was set by agreement with VASP.", "Holding 4f in the core can leave false steps in formation energy against La and Lu, which keep it in the valence. We haven't measured them in r²SCAN0. A frozen 4f shell overstates the lanthanides' contraction. In our r²SCAN tests against measured cells, insulators' volumes were typically 2% too large with Pr or Nd and 1 to 2% too small with Dy to Tm, against 0.5% too large with Y, La or Lu."], "structure": {"cell": {"a": 11.868}, "sites": [["Er", "24c", 0.125, 0, 0.25], ["Al", "16a", 0, 0, 0], ["Al", "24d", 0.375, 0, 0.25], ["O", "96h", 0.0302, 0.0516, 0.6493]], "relaxed_in": "r²SCAN0", "starting_structure": "a measured one from the Crystallography Open Database", "before_relaxation": {"space_group": "Ia-3d", "cell": {"a": 11.983}, "sites": [["Er", "24c", 0.125, 0, 0.25], ["Al", "16a", 0, 0, 0], ["Al", "24d", 0.375, 0, 0.25], ["O", "96h", 0.0303, 0.051, 0.649]]}}, "values": {"volume_Å3_per_atom": 10.45, "density_g_per_cm3": 6.59, "band_gap_eV": 7.57, "least_direct_gap_eV": 7.57, "magnetic_order_without_4f_moments": "none"}, "measured": ["Measured at 295 K: a = 11.983 Å (Dobrzycki et al., Inorganic Chemistry, 2004; COD 4312132). The relaxed volume is 2.9% smaller. In the measured cell, the relaxed fractional coordinates put every atom within 0.01 Å of its measured place."], "notes_on_the_results": {"notes": ["Relaxed Er₃Al₅O₁₂: space group Ia-3d, 80 atoms in the primitive cell, 10.45 Å³ per atom, 6.59 g/cm³", "Neighbours: Er has 8 O (4 at 2.28 and 4 at 2.40 Å). Al1 has 6 O at 1.91 Å [AlO₆ octahedron, angles 86 to 94°]. Al2 has 4 O at 1.75 Å [AlO₄ tetrahedron, angles 100 to 114°]. O has 2 Al at 1.75 and 1.91 Å (130° apart) and 2 Er at 2.28 and 2.40 Å. The shortest Er–Al distance is 2.97 Å, Al–Al 3.32 Å and Er–Er 3.63 Å.", "Formation energy: −3.694 eV per atom, from hcp Er (space group P6_3/mmc), fcc Al (space group Fm-3m) and O₂ molecules.", "Magnetism: no moments. Er's 4f moment is left out, since its 4f electrons are held in the core.", "r²SCAN had relaxed the crystal to 10.62 Å³ per atom.", "Band gap (r²SCAN0): 7.57 eV, direct, at Γ. On this structure r²SCAN's gap is 5.33 eV, and direct."]}, "run_times": {"this_calculation": ["The learned potential PET-OMat, first guess at the structure, which DFT may not use (80 atoms): 11 s on 4 vCPUs (Intel Xeon).", "Our DFT code, r²SCAN single point, 3 runs (80 atoms): from 25 s (2×2×2 k-mesh) to 57 s (4×4×4 k-mesh) on 4 vCPUs, summing to 2.0 min.", "Our DFT code, r²SCAN single point (80 atoms, 4×4×4 k-mesh): 13 s on 16 vCPUs (AMD EPYC).", "Our DFT code, r²SCAN relaxation (80 atoms, 3×3×3 k-mesh, 5 steps): 4 s on one H100 GPU.", "Our DFT code, r²SCAN0 relaxation (80 atoms, 2×2×2 k-mesh, 5 steps): 5.1 min on 32 vCPUs (AMD EPYC).", "Our DFT code, r²SCAN single point with band energies, 3 runs (80 atoms, 3×3×3 k-mesh): from 10 s (bands at 2 k-points) to 16 s (bands at 8 k-points) on 16 vCPUs, summing to 37 s.", "Our DFT code, r²SCAN0 single point (80 atoms, 2×2×2 k-mesh): 3.5 min on 16 vCPUs (AMD EPYC).", "Together these used 4.0 vCPU-hours and 4 s of an H100."]}}